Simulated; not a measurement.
{"formula": "RbIO4", "space_group": "I4_1/a", "property": "lattice thermal conductivity", "of": {"temperature_K": 600}, "method": {"name": "the phonons' Boltzmann equation with three-phonon, four-phonon and isotope scattering, and wave-like tunnelling between branches, on forces from r²SCAN", "program": "The DFT code, phono3py 4.13 and FourPhonon 1.3, with our own scripts for the force constants", "known_error": "In our tests near 300 K, some in PBEsol, crystals that were too anharmonic for this method or had imaginary modes came out at 0.3 to 4 times the measured value."}, "notes": ["Wavevectors q are in the reciprocal axes of the conventional cell.", "The values leave out spin–orbit coupling.", "The remaining notes are on the crystal's structure and ground state.", "The gap in r²SCAN is typically 20 to 30% too narrow, by our tests."], "caution": "Some of these results are doubtful; see the notes after them.", "values": {"conductivity_W_per_m_K": null}, "structure": {"origin_choice": 2, "cell": {"a": 5.954, "c": 12.894}, "sites": [["Rb", "4a", 0, 0.25, 0.125], ["I", "4b", 0, 0.25, 0.625], ["O", "16f", 0.1263, 0.0386, 0.7027]], "relaxed_in": "r²SCAN", "starting_structure": "a measured one from the Crystallography Open Database"}, "ground_state": {"method": "r²SCAN", "program": "dft", "energy_above_hull_meV_per_atom": 93, "magnetic_order": "none"}, "notes_on_the_results": {"notes": ["The conductivity isn't settled, since at 600 K the calculated widths of its phonons are on average 15.2% of their frequencies, counting none as over 100%, and we trust this perturbation theory only up to 8%. Without four-phonon scattering, whose calculated rates are unsure once they are so high, the mean width would be 5.2%. The fitted force constants give no imaginary phonon.", "The solution itself came to 0.67 W/(m K), as a mean over directions. That and the figures below may be far off, and count as no values. In our tests, crystals that were too anharmonic mostly came out at 0.4 to 0.9 times their measured conductivities, but CuI at 4 times. The force constants were fitted to the forces in 118 randomly displaced supercells, with Born charges found by perturbation theory with r²SCAN.", "By direction, the solution came to 0.68 W/(m K) in the plane of a and b, and 0.64 along c.", "The heat capacity is 2.01 MJ/(m³ K). In displacements as large as classical thermal motion's, the cubic forces are 25% of the harmonic ones. The strongest bonds set that figure, which says little of a loosely held atom. Over all the modes, most of which carry little heat, the phonons' widths are on average 15.2% of their frequencies, and would be 5.2% without four-phonon scattering. Four-phonon collisions make 27% of the scattering of those that carry the heat.", "Half of the heat is carried by phonons below 33 cm⁻¹, and nine tenths below 83, in a spectrum that reaches 882 and whose widest gap runs from 333 to 811. Half is carried by free paths of over 3.5 nm, in modes that hold 1.1% of the heat capacity. Half is carried by phonons that are faster than 1.6 km/s, and half by those that live longer than 1.9 ps. These medians follow whichever modes still carry the heat, so more scattering can raise them.", "By frequency, in steps of 50 cm⁻¹ from zero, the shares of the heat are 76, 17, 2, 0, 0 and 3%, with 2% above 300. By branch, counted from the lowest at each wavevector, the first 6 carry 30, 23, 25, 4, 3 and 2%, and the other 30 together 13%.", "These are the 8 modes with the largest shares of the heat on this mesh of 810 wavevectors, each with its number of equivalent wavevectors, its frequency, speed and lifetime, and their joint share: branch 3 at q = (1/9, 0, 0), ×4, 19 cm⁻¹, 3.1 km/s, 9.4 ps, 5.1%; branch 3 at q = (1/9, 0, 1/5), ×8, 24 cm⁻¹, 2.9 km/s, 5.0 ps, 3.9%; branch 1 at q = (1/9, 1/9, 0), ×4, 11 cm⁻¹, 1.7 km/s, 18 ps, 2.6%; branch 1 at q = (1/9, 0, 1/5), ×8, 12 cm⁻¹, 1.4 km/s, 12 ps, 2.3%; branch 2 at q = (1/9, 0, 0), ×4, 12 cm⁻¹, 2.3 km/s, 7.4 ps, 2.2%; branch 3 at q = (0, 0, 1/5), ×2, 15 cm⁻¹, 2.8 km/s, 12 ps, 2.1%; branch 1 at q = (1/9, 0, 0), ×4, 11 cm⁻¹, 1.8 km/s, 12 ps, 2.0%; branch 1 at q = (1/9, 1/9, 1/5), ×8, 15 cm⁻¹, 1.6 km/s, 9.1 ps, 1.8%. The modes nearest Γ also stand for the longer waves that the mesh misses, so their shares, and those of the lowest frequencies, depend on the mesh. The four-phonon rates are sampled at random, so the lifetime and share of a mode that is scattered mostly that way can be far off.", "It would be 31% higher without four-phonon scattering, the same with one isotope of each element, and the same by relaxation times, which treat every collision as resisting the flow. Tunnelling between modes gives 53% of it, or 0.36 W/(m K), which is left out of the shares of the heat above. Our own correction for the longest sound waves, which phono3py's mesh samples poorly, gives 6% of the conductivity. In grains of 100 nm, whose walls scatter every phonon, it is 0.64 W/(m K), or 96% as much. That includes 0.36 W/(m K) of tunnelling, which was calculated again with the walls' scattering added to the modes' widths. Of the heat in those grains, tunnelling aside, half is carried below 35 cm⁻¹ and nine tenths below 87, and the lowest three branches carry 76%. With tunnelling, the conductivity within such a grain is 0.65 W/(m K) along a, 0.65 along b and 0.62 along c. Tunnelling isn't calculated again for the mean values without four-phonon scattering and with one isotope of each element, but is held at 0.36 W/(m K).", "By the fitted force constants, the lowest optical mode at Γ is 54 cm⁻¹, moving the atoms mostly along c, with 53% of its kinetic energy on I, 28% on Rb and 19% on O; and the lowest mode of the waves that double the cell, at the zone-boundary point q = (0, 0, 1), is 36 cm⁻¹, moving the atoms mostly perpendicular to c, with 43% of its kinetic energy on I, 29% on Rb and 28% on O. Under 40 cm⁻¹ the fit can be off by tens of cm⁻¹, and can hide a weak instability. A mode can be low because its atoms are heavy, so these shares needn't show which atom is held most loosely.", "At 600 K its phonons are strongly damped. Heat then also shifts their frequencies, which is left out, and can change the value by a third or more.", "A separate calculation of its harmonic spectrum, by frozen waves, found no imaginary mode at its own wavevectors."]}, "run_times": {"this_property": ["Drawing of randomly displaced supercells: 2 s on 4 vCPUs (AMD EPYC).", "r²SCAN single point, 80 runs: from 6 s (60 atoms, 4 k-points) to 14 s (60 atoms, 9 k-points) on 16 vCPUs (AMD EPYC), summing to 12 min.", "r²SCAN single point, 42 runs: from 12 s (48 atoms, 2 k-points) to 22 s (36 atoms, 2×2×2 k-mesh) on 4 vCPUs (AMD EPYC), summing to 13 min.", "r²SCAN DFPT permittivity and Born charges with their ground state (12 atoms, 36 k-points, further k-points of its own for the field's response): 13 s on 16 vCPUs (AMD EPYC).", "phono3py and FourPhonon, phonon Boltzmann transport with three-phonon scattering and randomly sampled four-phonon processes, after a fit of force constants to given forces (12 atoms, 810 three-phonon q-points): 3.3 min on 16 vCPUs (AMD EPYC).", "Together these used 5.1 vCPU-hours."]}}